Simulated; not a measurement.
{"property": "adsorption energy", "adsorbate": "NEt3", "adsorbate_name": "triethylamine", "adsorbate_formula": "C6H15N", "surface": "bare TiN(100)", "series": ["Adsorption of NEt3 on the metals, nitrides and oxides that meet in selective deposition, changing the surface"], "definition": "The energy of the slab with one adsorbate, less those of the relaxed clean slab and the free adsorbate, so that a negative one means binding. It has no zero-point, thermal or spin–orbit term.", "method": "Plane-wave PAW DFT, with a dipole correction and Gaussian smearing of 0.2 eV, extrapolated to none. r²SCAN+rVV10 relaxed the slabs at a cutoff of 570 eV with a shifted 2×2 mesh, and their energies are single points with a Γ-centred 3×3 mesh. rev-vdW-DF2 and vdW-DF2 each relaxed the lowest structure and its references again, with no search of its own (so a looser form may be lower in it) and with the slab scaled to its own lattice, at 510 eV (570 for vdW-DF2). The free adsorbate is in a box, at Γ with 0.01 eV of smearing, relaxed from a conformer that the learned potential OrbMol chose. The DFT code's cutoffs are the middle of a smooth edge, and its single points have its search for lower electronic states. The slab's runs have no spin.", "slab": "The slab was cut from the bulk crystal, with 4 atomic layers. The lowest 2 are held at the bulk's places. Its cell has 52 Ti and 52 N, and one adsorbate on one side, which is 0.86 per nm².", "search": "The learned potential PET-MAD with D3 and another learned potential proposed poses from 240 starts and 48 further moves. DFT took a few steps in 10 trials, and went on to relax 3. The search was for the whole molecule, and didn't look for its reactions, whose products may lie much lower. Starts were put in contact, so a barrier may lie between the gas and a structure here.", "known_errors": "Against 5 measured energies of small molecules on RuO₂, IrO₂ and TiN, r²SCAN+rVV10 failed our check. It missed them by 0.47 eV on average (41% of their mean), mostly binding too strongly. The other methods' errors in the energies were 31% in rev-vdW-DF2, 17% in vdW-DF2 and 36% in RPBE. Against the RPA on its own structures, on Cu, Ru, Mo and TiN, r²SCAN+rVV10 bound molecules more strongly by 0.42 eV on average (44%, in 38 cases), and atoms and radicals by 0.45 eV (12%, in 17). rev-vdW-DF2 did so by 21% and 13%. In 70 random cases, two searches that were at least as thorough as this one differed by over 0.05 eV in five (by up to 1.2 eV, or about 50%), and in a sixth only one of them found a minimum with the molecule whole. So a lower structure is missed in a few per cent or more. In 25 cases, 1.3 to 2 times the area moved the energy by 0.02 eV on average (1%), and 0.19 at most. On ten metallic faces two more held layers moved CO's and O's energies by 0.06 eV on average (2%), and by 0.13 at most. ", "adsorption_energy_eV": {"r²SCAN+rVV10": -1.16, "rev-vdW-DF2": -0.94, "vdW-DF2": -0.75}, "agreement": "The 3 functionals agree on the sign. They span 0.41 eV, or 35% of r²SCAN+rVV10's value.", "log10_of_the_desorption_rate_per_s": {"about": "Only an estimate, which takes the binding energy for the barrier. Its prefactor of 1e16 per second is assumed, and could be off by two or three powers of ten. Each 0.1 eV of error in the energy is about another, and r²SCAN+rVV10 mostly binds too strongly, so the true rate is probably higher, and may lie outside the range. A reaction may come first.", "150 °C": {"r²SCAN+rVV10": 2, "range_over_the_functionals": [2, 7]}, "300 °C": {"r²SCAN+rVV10": 6, "range_over_the_functionals": [6, 9]}}, "in_r²SCAN+rVV10": {"geometry": {"about": "A bond here is a distance within 0.4 Å of the sum of two covalent radii, or 0.3 Å with H.", "binding": "Its N is bonded to 1 Ti of the surface.", "bonds_to_the_surface": {"adsorbate N (which had bonds to 3 C) to surface Ti (which had 5 N among its neighbours)": {"ang": [2.61], "bond_index_ICOBI": [0.21]}}, "height_of_its_lowest_N_over_the_outermost_N_and_Ti_ang": 2.63, "its_most_changed_bonds_free_and_adsorbed_ang": {"C–N": [[1.461, 1.484], [1.462, 1.484], [1.461, 1.48]], "C–H": [[1.107, 1.093], [1.106, 1.092], [1.091, 1.1], [1.106, 1.1]]}, "angles_free_and_adsorbed_deg": {"at its bonded N": [[111.1, 111.1, 111.1], [106.1, 111.8, 111.8]]}, "largest_move_in_the_slab_but_for_H_ang": {"Ti": 0.1}, "shortest_distance_to_its_periodic_images_ang": 5.5}, "parts_of_the_energy_eV": {"straining_the_slab": 0.09, "straining_the_adsorbate": 0.22, "between_its_periodic_images_without_the_slab": 0.0, "joining_the_two_in_those_shapes": -1.47}, "rVV10's_term_within_the_whole_eV": -0.63, "bader_charges_e": {"net_on_the_adsorbate's_atoms": -0.06, "at_its_closest_bonds_before_and_after": {"adsorbate N (which had bonds to 3 C)": [-1.02, -1.03], "surface Ti (which had 5 N among its neighbours)": [1.84, 1.88]}}, "dipole_of_the_free_adsorbate_debye": 0.47, "work_function_clean_and_covered_eV": [2.78, 2.1], "d_band_centre_of_the_clean_site_from_the_fermi_level_eV": {"Ti": 0.83}, "other_relaxed_structures": [{"binding": "Its N is bonded to 1 Ti of the surface.", "closest_bonds": ["adsorbate N (which had bonds to 3 C) to surface Ti (which had 5 N among its neighbours), 2.61 Å"], "energy_from_the_same_zero_eV": -1.04}, {"binding": "Its H is near enough to the surface's Ti for a long or partial bond.", "closest_bonds": ["adsorbate H (which had bonds to 1 C) to surface Ti (which had 5 N among its neighbours), 2.24 Å"], "energy_from_the_same_zero_eV": -0.97}], "structure": {"about": "In Å, from the slab's nearest atom, with z along the outward normal.", "cell_ang": [[10.77, 0.0, 0.0], [0.0, 10.77, 0.0], [0.0, 0.0, 27.0]], "adsorbate": ["C -0.37 0.30 2.99", "C -1.09 1.63 3.19", "N -2.49 1.66 2.71", "C -3.27 0.49 3.20", "C -3.37 0.34 4.72", "C -3.07 2.94 3.19", "C -4.57 3.08 2.99", "H -0.51 -0.38 3.83", "H 0.70 0.46 2.85", "H -0.78 -0.23 2.12", "H -1.06 1.90 4.25", "H -0.57 2.42 2.64", "H -2.81 -0.40 2.77", "H -4.27 0.57 2.77", "H -2.39 0.22 5.19", "H -3.96 -0.54 4.95", "H -3.86 1.20 5.19", "H -2.54 3.73 2.64", "H -2.82 3.08 4.25", "H -4.84 4.13 2.86", "H -5.14 2.69 3.83", "H -4.90 2.51 2.12"], "nearest_atoms_of_the_slab": ["Ti 0.00 0.00 0.00", "Ti -4.98 3.32 0.00", "N -4.57 1.23 0.14", "N -2.08 -0.43 0.14", "N -2.91 3.74 0.14", "N -0.41 2.08 0.14", "Ti -2.50 1.65 0.10", "N -7.05 2.90 0.15", "N 0.41 -2.08 0.15", "N 2.06 0.41 0.15", "N -5.39 5.39 0.15", "Ti -4.16 -0.84 -0.01", "Ti -0.83 4.15 -0.01", "Ti -6.64 0.82 -0.01", "Ti -1.67 -2.49 -0.01", "Ti -3.32 5.80 -0.01", "Ti 1.65 2.49 -0.01", "N -3.74 -2.90 0.15", "N -6.22 -1.25 0.15", "N 1.23 4.56 0.15", "N -1.25 6.21 0.15"]}}, "as_the_other_functionals_relaxed_it": {"rev-vdW-DF2": {"lattice_longer_by_percent": 0.1, "bond_from_its_N_to_Ti_ang": 2.64}, "vdW-DF2": {"lattice_longer_by_percent": 2.5, "binding": "Its H is near enough to the surface's Ti for a long or partial bond.", "distance_from_its_H_to_Ti_ang": 2.4}}, "orbital_levels_from_the_vacuum_eV": {"about": "An empty level within 1.2 eV of the vacuum is left out.", "r²SCAN+rVV10": {"free_adsorbate": {"highest_filled": -5.05}}}, "runs_below": "They are those on the slab with its adsorbate, and any that ran out of memory. The references' had like inputs, and are left out with their warnings. The first steps were stopped after six on purpose, which the DFT code can call a failure.", "run_times": ["relaxations with a learned potential, and not DFT (126 atoms): 39 s on one shared H100.", "search for poses with the learned potential PET-MAD-S 1.6.0 and D3 (126 atoms): 1,658 s on 16 vCPUs (AMD EPYC).", "r²SCAN+rVV10 first steps from several poses in the DFT code, 3 runs (126 atoms): 423 to 1,308 s each on 8 vCPUs (AMD EPYC, Intel Xeon).", "r²SCAN+rVV10 relaxation, 2 runs (126 atoms): 72 to 428 s each on 8 vCPUs (AMD EPYC).", "r²SCAN+rVV10 single point, 3 runs (126 atoms): 185 to 332 s each on 16 vCPUs (AMD EPYC).", "run in the DFT code that needed more memory: 362 s on 8 vCPUs (AMD EPYC).", "rev-vdW-DF2 relaxation (126 atoms): 205 s on 8 vCPUs (AMD EPYC).", "rev-vdW-DF2 single point (126 atoms): 72 s on 16 vCPUs (AMD EPYC).", "vdW-DF2 relaxation (126 atoms): 487 s on 8 vCPUs (AMD EPYC).", "vdW-DF2 single point (126 atoms): 86 s on 16 vCPUs (AMD EPYC)."]}